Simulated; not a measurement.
{"formula": "AlAs", "space_group": "F-43m", "property": "point defect", "of": {"defect": "V on Al's site"}, "method": {"name": "r²SCAN supercell at one k-point, searched from several starting structures in PBEsol, corrected for its size, and set against HSE06's band edges, with the energies of the states that are stable or nearly so from a larger supercell of 128 atoms", "program": "VASP 6.6.1, with our DFT code for the band edges and the permittivity, and pydefect 0.10.1 for the correction", "known_error": "Twenty-nine levels of Ti to Cu, nearly all in tetrahedral semiconductors, were 0.2 eV from measured ones on average, but both in gaps of over 3.5 eV were 0.8 too high; formation energies were 0.5 eV off for Schottky and Frenkel pairs, nearly all in halides, and a like calculation of neutral oxygen vacancies was 0.8 eV off; those tests had no larger supercell."}, "notes": ["Where V has a partly filled d or f shell, its levels are less sure, since r²SCAN misplaces such a shell.", "The remaining notes are on the crystal's structure and ground state.", "The gap in r²SCAN is typically 20 to 30% too narrow, by our tests."], "caution": "Some of these results are doubtful; see the notes after them.", "values": {"host_band_gap_eV": 2.09, "stable_charges": [1, 0, -1], "transition_levels": [{"charges": "+1/0", "above_valence_band_eV": 0.14, "below_conduction_band_eV": 1.95}, {"charges": "0/-1", "above_valence_band_eV": 1.84, "below_conduction_band_eV": 0.25}], "formation_energy_with_fermi_level_at_valence_band_top_eV": {"+2": 1.34, "+1": 1.11, "0": 1.25, "-1": 3.1, "-2": 5.91}, "formation_energy_with_fermi_level_in_mid_gap_eV": 1.25, "growth_for_these_energies": {"favours_the_defect": "most", "chemical_potentials_from_elements_at_0_K_eV": {"V": -1.32, "Al": -1.25}, "in_equilibrium_with": ["solid VAs from the Materials Project"]}, "unpaired_electrons": {"+1": 1, "0": 2, "-1": 3}, "capture_of_a_carrier": {"charge_before": -1, "captures": "hole", "zero_phonon_line_eV": 1.84, "relaxation_energy_eV": 0.17, "mean_phonon_energy_meV": 33, "huang_rhys_factor": 5.2, "classical_barrier_to_nonradiative_capture_eV": 4.01, "emission_peak_if_radiative_eV": 1.67, "emission_width_at_300_K_eV": 0.24}}, "structure": {"cell": {"a": 5.678}, "sites": [["Al", "4a", 0, 0, 0], ["As", "4c", 0.25, 0.25, 0.25]], "relaxed_in": "r²SCAN", "starting_structure": "a measured one from the Crystallography Open Database"}, "ground_state": {"method": "r²SCAN", "program": "our DFT code", "energy_above_hull_meV_per_atom": 0, "magnetic_order": "none"}, "notes_on_the_results": {"notes": ["Charges from +2 to −4 were calculated, in a supercell of 54 atoms whose images lie 12.0 Å apart. There, at one mean-value k-point, away from Γ, VASP relaxed 34 defect structures with PBEsol, and then, with r²SCAN, the best at each charge that the defect held. A relaxation stops, often at its first step in the second functional, once it is predicted to gain under 4 meV more in the first or 8 meV in the second, and that gain is counted. One that runs out of steps may have up to 50 meV left. The size correction (after Kumagai and Oba) uses a static permittivity of 10.2.", "Aligned by the mean electrostatic potential, HSE06's valence-band top lies 0.24 eV below r²SCAN's, and its conduction-band bottom 0.05 eV above r²SCAN's, whose gap is 1.81 eV with the supercell's settings. Unless it is said below, a deep level stays put while those edges move, so its depth changes by that edge's shift.", "With r²SCAN, VASP also relaxed the states that are stable or nearly so in a larger supercell, of 128 atoms whose images lie 16.1 Å apart, and corrected them likewise. That changed their energies by −0.04 eV at +2, 0.00 eV at +1, +0.02 eV at 0 and +0.03 eV at −1. The results include those changes, while the structures, the relaxation that follows a capture and any other state's energy are the first cell's. Counting from the valence-band top, the first cell alone gave (+1/0) at 0.12 eV; (0/−1) at 1.83 eV.", "At a charge of +1, with one unpaired electron and 81% of the atoms' spin on one V, it has 4 As at 2.44 Å, where Al had 4 As at 2.46 Å. At a charge of 0, with two unpaired electrons and 89% of the atoms' spin on one V, it has 4 As at 2.48 Å, where Al had 4 As at 2.46 Å. At a charge of −1, with three unpaired electrons and 91% of the atoms' spin on one V, it has 4 As at 2.51 Å, where Al had 4 As at 2.46 Å.", "At a charge of −1 the defect can capture a hole from the valence-band top, which frees 1.84 eV. The atoms then move, by 1.9 amu^½ Å in mass-weighted distance, and give 0.17 eV to phonons, so the emission peaks at 1.67 eV. Of that relaxation, 0.04 eV is the correction for the cell's size, mostly for the ions' polarisation beyond it. The motion and its forces are only those within the cell. By the forces that set off that motion, the phonons' mean energy is 33 meV, and so the Huang–Rhys factor is 5.2. That makes the band 0.18 eV wide at half its height in the cold, and 0.24 eV at 300 K. The two states' parabolas cross 4.0 eV up, which is the classical barrier to capture without light. Any error in HSE06's gap passes into these energies. Stiff modes rule the phonons' mean energy, so the Huang–Rhys factor is a lower bound. This isn't the light of a transition within V's own d or f shells, which wasn't calculated. In our tests in GaN, this method's emission peaks were 0.15 to 0.9 eV too low.", "With the Fermi level at the valence-band top, the formation energy is 9.12 eV at a charge of −3 and 13.95 eV at −4. By these runs those charges are never stable, and in a larger cell the defect may not keep them.", "At a charge of +2, where it isn't stable, the last carriers may be the band's own, which only so small a cell holds near the defect. The level (+1/0) lies inside r²SCAN's own valence band, and would leave the gap if it moved with that edge to HSE06's. Only the nearest neighbours are listed, so longer bonds may be left out."]}, "run_times": {"this_property": ["Our DFT code, r²SCAN single point (2 atoms, 6×6×6 k-mesh): 4 s on 4 vCPUs (AMD EPYC).", "Our DFT code, HSE06 single point with band energies (2 atoms, 6×6×6 k-mesh, bands at 1 k-point): 5 s on 16 vCPUs (AMD EPYC).", "Our DFT code, r²SCAN single point with band energies (2 atoms, 7×7×7 k-mesh, bands at 4 k-points): 5 s on 4 vCPUs (AMD EPYC).", "Our DFT code, r²SCAN DFPT Γ-point phonons, permittivity and Born charges with their ground state (2 atoms, 7×7×7 k-mesh, 7×7×7 k-mesh for the density and further k-points of its own for the field's response): 6 s on 4 vCPUs (AMD EPYC).", "pydefect, finite-size charge corrections, 38 runs: 2 to 3 s each on 4 vCPUs, summing to 78 s.", "Its runs, timed or not, include those on the perfect crystal, and any on an element, but not those behind its hull of competing phases."]}}